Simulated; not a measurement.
{"formula": "CoRh5", "space_group": "Pmmm", "property": "orbital make-up of the electronic states", "method": {"name": "r²SCAN, with Löwdin's projections of the states", "program": "our DFT code", "known_error": "In our tests on 61 crystals, our DFT code and VASP agreed within 0.05 eV on a centre and 1 point on a share nine times in ten, but another choice of orbitals often changes a share by 10 to 60% of itself, and typically moves a centre by 0.1 eV, or by 0.3 for an early metal's d and 0.7 for a metal's p."}, "notes": ["Our DFT code projects the states on free atoms' orbitals, made orthogonal by Löwdin's method, and our own script averages over energy, so counts and shares are approximate.", "A shell's centre is the mean energy of the middle 80% of its filled states, over all its element's atoms, and its marks are the means around their 10% and 90% points. Its count includes its share of the bonds, so a formally empty shell has one too.", "Energies are from the Fermi level, and states are counted down to −12 eV. A shell may have gaps between its marks, so its centre is a mean and needn't be a level. Weight in a distant band can pull a mark far out, and the centre too.", "Densities of states are of both spins, and are converged to about 5%, except beside narrow peaks and in dips. Those at the Fermi level are averaged over about 0.1 eV, so beside a steep edge they take in its tail.", "The rest of the states lies in shells that aren't named, such as most elements' outer s, or in no orbital, as between the atoms. Most metals' empty p shells aren't projected on, so their neighbours' counts and shares take in part of that weight.", "The remaining notes are on the crystal's structure and ground state.", "r²SCAN puts the magnetic metals Cr, Fe and Co too low in energy beside many of their compounds, so one that has been made can seem unstable, most of all where that element is among its competing phases.", "r²SCAN can give a metal moments that are too large, or that the real one lacks, and can choose the wrong order."], "caution": "The crystal's structure or ground state is in some doubt; see the notes after the results.", "structure": {"cell": {"a": 2.671, "b": 3.75, "c": 8.006}, "sites": [["Co", "1a", 0, 0, 0], ["Rh", "1h", 0.5, 0.5, 0.5], ["Rh", "2q", 0, 0, 0.3292], ["Rh", "2t", 0.5, 0.5, 0.16]], "relaxed_in": "r²SCAN", "starting_structure": "a calculated one from the Alexandria database"}, "values": {"filled_shells": {"Co 3d": {"electrons_per_atom": 7.6, "centre_eV": -2.83, "lower_mark_eV": -5.0, "upper_mark_eV": -0.6}, "Rh 4d": {"electrons_per_atom": 8.2, "centre_eV": -3.09, "lower_mark_eV": -5.5, "upper_mark_eV": -0.7}}, "states_at_the_fermi_level_per_eV_per_atom": 1.28, "mean_states_per_eV_per_atom_in_ranges_from_the_fermi_level": {"−1.5 to 0 eV": 1.33, "−0.3 to 0 eV": 1.34, "0 to 0.3 eV": 1.22, "0 to 1.5 eV": 1.08}, "shares_at_the_fermi_level_percent": {"Rh 4d": 80, "Co 3d": 15, "the rest": 5}, "states_at_the_fermi_level_per_eV_per_atom_of_its_element": {"Co 3d": 1.17, "Rh 4d": 1.22}}, "ground_state": {"method": "r²SCAN", "program": "our DFT code", "energy_above_hull_meV_per_atom": 40, "magnetic_order": "antiferromagnetic"}, "notes_on_the_results": {"notes": ["Within 1.5 eV of the Fermi level the density of states, per eV and atom and averaged over about 0.1 eV, is highest (1.60) at +0.80 eV. Within 1.5 eV of the Fermi level it is lowest (0.25) at the upper end of that range.", "The remaining notes are on the crystal's structure and ground state.", "Another structure of this formula, one from Alexandria in space group P-3m1, lies 5 meV per atom below the crystal."]}, "run_times": {"this_property": ["Our DFT code, r²SCAN single point with density of states (12 atoms, 390 k-points, 1,728-point k-mesh for the density of states, spin-polarised): 83 s on 16 vCPUs (Intel Xeon)."]}}